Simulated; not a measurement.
{"formula": "BiMn(AsO4)2", "space_group": "I-4m2", "property": "magnetic ordering temperature, exchange couplings and magnons", "method": {"name": "r²SCAN linear response, with a classical Monte Carlo", "program": "The DFT code and UppASD 6.0.2", "known_error": "For each of ten metals of 3d elements in our tests, it gave too high an ordering temperature, by a factor of up to two, and for SrFeO₃ by four."}, "notes": ["These values belong to the calculated collinear order, which may well not be the real one, and another order would have others.", "The spins are turned slightly, with all the electrons free to relax, and the energy is mapped on E = −Σ J e·e over pairs of unit vectors, so a positive J favours parallel spins.", "The response is on a k-mesh of 729 points, with 132 empty bands and a smearing of 0.1 eV.", "The response leaves out the U with which the crystal was relaxed.", "The model leaves out anisotropy, which can hold a collinear order against a small gain.", "The Curie–Weiss temperature is much rougher than an ordering temperature, and can have the wrong sign where couplings compete.", "A coupling's neighbours are the number of such pairs that an atom of its first site has, on average.", "The values leave out spin–orbit coupling.", "The remaining notes are on the crystal's structure and ground state.", "r²SCAN+U can choose the wrong magnetic order, or give one to a crystal that really has none."], "caution": "Some of these results are doubtful; see the notes after them.", "values": {"curie_temperature_K": null, "mean_field_temperature_K": null, "curie_weiss_temperature_K": 146, "model_keeps_the_order": false, "magnon_bandwidth_meV": null, "mean_spins_with_what_they_induce_μB": {"Mn": 4.54}, "chief_couplings": [{"pair": "Mn–Mn", "distance_Å": 5.84, "neighbours": 8, "J_meV": -0.37}, {"pair": "Mn–Mn", "distance_Å": 6.3, "neighbours": 2, "J_meV": 1.2}, {"pair": "Mn–Mn", "distance_Å": 6.96, "neighbours": 4, "J_meV": 9.5}]}, "structure": {"cell": {"a": 6.959, "c": 6.299}, "sites": [["Bi", "2a", 0, 0, 0], ["Mn", "2c", 0, 0.5, 0.25], ["As", "2b", 0, 0, 0.5], ["As", "2d", 0, 0.5, 0.75], ["O", "8i", 0.1856, 0, 0.6756], ["O", "8i", 0.3211, 0, 0.0685]], "relaxed_in": "r²SCAN+U (U = 1.7 eV on Mn)", "starting_structure": "a calculated one from the Alexandria database"}, "ground_state": {"method": "r²SCAN+U", "program": "dft", "energy_above_hull_meV_per_atom": 146, "magnetic_order": "ferromagnetic", "kind_of_order_is_decided_in_this_method": false}, "notes_on_the_results": {"notes": ["An oxide or a halide without a gap is often a false metal, whose couplings can be far from the real crystal's.", "In this calculation it is a metal.", "All of one atom's couplings add up to: Mn +37.9 meV. The model fades them out between 7 and 14 Å, and each sum is of the faded ones, though the chief couplings are given whole.", "Cooled in UppASD, the model ends in another collinear order, 3.0 meV per spin below this order. That gain is 13.8% of the cooled state's energy. In that state the Mn–Mn pairs at 5.84 Å that are parallel in this order have a mean cosine of −1.00, and the Mn–Mn pairs at 11.45 Å that are parallel in this order have a mean cosine of −1.00.", "In a classical Monte Carlo (UppASD) the cooled state orders at 119 K, against 170 K in mean field. Since that state isn't the collinear order that was calculated, neither of its temperatures is given as a value.", "The remaining notes are on the crystal's structure and ground state.", "The magnetic order is undecided, since the lowest states are too close to rank with confidence.", "The ground state's Fermi level lies about 0.5 eV below a gap of about 3.5 eV, with 1 hole between them for every 12 atoms.", "The crystal comes out as a metal with its U, which suits insulators: a U favours moments, and an order of charges or orbitals that would open a gap can be missed."]}, "run_times": {"this_property": ["r²SCAN single point (12 atoms, 5×5×5 k-mesh, spin-polarised, light settings): 43 s on 4 vCPUs (Intel Xeon).", "r²SCAN single point with exchange couplings (12 atoms, 9×9×9 k-mesh, spin-polarised): 5.2 min on 16 vCPUs (AMD EPYC).", "UppASD, classical Heisenberg Monte Carlo temperature scan with the model's ground state (1 spin and 32 couplings per cell, supercells of some thousands of spins): 27 s on 16 vCPUs (Intel Xeon).", "Together these used 93 vCPU-minutes."]}}